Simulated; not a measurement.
{"material": "amorphous Al₂O₃", "defect": "Sr in place of Al", "method": "These results are calculated by density functional theory, in the hybrid HSE06 unless a key names another functional. The film is modelled by 6 periodic cells, with no surface, which were chosen from 8 for a low energy and a wide gap. First the learned potential PET-MAD-S 1.6 quenched them from the melt at about 60 K/ps, with springs to keep hot anions from pairing. r²SCAN then aged each by keeping whichever of over 100 local disturbances lowered it, and r²SCAN+rVV10 relaxed it to zero stress. Plain r²SCAN then relaxed its atoms once more. Each site is a random Al atom of a cell. The film only relaxes about the defect, and isn't melted or annealed with it, so an impurity that was there during growth may be bonded otherwise. Our plane-wave PAW DFT code relaxed each charge at fixed volume and spin, first in r²SCAN (500 eV) from distorted starts and from the neighbouring charges' structures, and then in HSE06 (450 eV) from the best of those, at the k-point (¼, ¼, ¼), with Γ too for the band edges. Spin–orbit coupling and zero-point motion are left out. Charged cells have Kumagai and Oba's correction, and vertical levels that of Gake et al., both in our own code, with the film's dielectric constants from perturbation theory in r²SCAN, at Γ in one to three of its cells.", "known_error": "In our tests, mostly on vacancies, H and main-group guests in oxides and nitrides, a site's thermodynamic level in HSE06 moved by 0.05 eV in VASP at the same structures (root mean square), by 0.2 in a cell four times as large, and by 0.2 with 60% more starts, which moved a mean of six sites by 0.1. Most hardly moved, and a few by 1 eV or more. Those starts moved HSE06's vertical levels by 0.4 eV, and formation energies in both HSE06 and r²SCAN by 0.2, apart from two sites in Si₃N₄. Where we compared them, HSE06's gaps of such cells lay from about 1.5 eV under measured ones (SiO₂ and AlN) to about 1 over (Nb₂O₅), so whether a level near an edge is in a real film's gap isn't settled.", "check_against_measurements": "In HSE06, eleven vertical levels in amorphous oxides were 0.9 eV from measured absorption, photoemission and detrapping energies (root mean square), which misses our bar of 0.6, though an absorption also has the attraction that these leave out. The error in a change was 1.2 eV, against 2.1 for predicting none. HSE06's thermodynamic levels in two silicate glasses failed against redox potentials in melts: under 80% of pairs were in order, and changes were worse than predicting none. A melt compensates each charge and these cells don't, and the errors follow the defect's charge, by about 1 eV for each unit.", "definitions": "A level is the Fermi level at which two relaxed charges are equal in energy, whatever barrier lies between them. A vertical level keeps the atoms of its first charge, and has no attraction between electron and hole. Each method's edges are its own highest filled and lowest empty levels of the same cell with nothing added. They can be tail states, and they and the film's own traps can lie on the miscoordinated atoms that a fast quench leaves. U is the level at which a charge gains an electron less that at which it loses one. It is given only at sites where every carrier is on or beside the defect, and the spin on the Sr changes in both steps with no bond between anions made or broken, so its mean needn't be the difference of the mean levels. A carrier counts as spread if under about half of it lies in a sphere of 15 atoms' volume. So small a cell can't hold a shallow, hydrogen-like state. A state with no unpaired electron is spin-restricted. Each method has its own state of each charge, which is the lowest that it found, except that one with a spread carrier has to be 0.7 eV lower to count, and one with a carrier trapped elsewhere 0.5 eV. Charges that weren't tried can be lower, as the film itself can trap further carriers. A bond is any contact within 0.45 Å of the covalent radii's sum that no third atom bridges at over 80°. Formation energies have the Fermi level at the method's own valence edge, and exchange atoms with fcc Sr and fcc Al. They leave out what the glass itself gained, where undoing the defect shows a gain. If the Sr held all the change, its formal valence would be the charge plus 3. An atom's spin or share is that in its Voronoi cell.", "charges_tried": ["0", "−1"], "site": "4 of 6", "place_angstrom": [0.56, 6.94, 4.16], "bonds_of_the_Al_that_was_there_in_r2scan": "O at 1.76, O at 1.78, O at 1.79, O at 1.80 Å", "the_host_cells_atoms_by_number_of_bonds_in_r2scan": {"Al": {"4": 21, "5": 19, "6": 4}, "O": {"2": 3, "3": 55, "4": 8}}, "structure_before_relaxing_made_from_the_r2scan_host": {"lattice_angstrom": [[10.424, -0.027, -0.093], [-0.027, 10.313, 0.183], [-0.093, 0.183, 10.787]], "positions_angstrom": {"Al1": [9.85, 7.89, 7.23], "Al2": [8.38, 10.27, 3.46], "Al3": [8.18, 6.14, 5.24], "Al4": [0.93, 5.05, 7.98], "Al5": [5.69, 5.9, 3.45], "Al6": [1.79, 2.8, 6.66], "Al7": [2.08, 7.62, 9.2], "Al8": [0.08, 8.21, 1.06], "Al9": [9.79, 3.28, 1.02], "Al10": [8.71, 2.98, 4.95], "Al11": [10.12, 2.55, 9.22], "Al12": [8.47, 6.77, 2.45], "Al13": [10.08, 0.54, 0.66], "Al14": [3.24, 4.98, 10.33], "Al15": [7.33, 9.26, 1.21], "Al16": [2.07, 2.69, 1.3], "Al17": [3.7, 8.1, 3.71], "Al18": [0.57, 10.31, 8.27], "Al19": [4.55, 8.71, 7.82], "Al20": [1.11, 3.77, 4.0], "Al21": [7.0, 4.53, 1.14], "Al22": [7.27, 2.22, 7.83], "Al23": [3.09, 0.66, 7.78], "Al24": [1.94, 8.87, 6.0], "Al25": [5.42, 0.74, 9.89], "Al26": [2.8, 9.81, 0.2], "Al27": [8.32, 0.25, 6.35], "Al28": [4.83, 7.76, 10.85], "Al29": [5.78, 5.76, 9.36], "Al30": [1.36, 9.85, 2.83], "Al31": [8.49, 5.01, 8.98], "Al32": [4.83, 2.98, 2.82], "Al33": [5.96, 4.3, 5.68], "Al34": [7.58, 2.14, 2.01], "Al35": [8.29, 9.9, 9.42], "Al36": [4.92, 10.07, 2.38], "Al37": [0.58, 5.84, 0.12], "Al38": [6.44, 8.54, 5.09], "Al39": [7.16, 7.53, 7.83], "Al40": [3.32, 6.19, 6.44], "Al41": [2.79, 5.4, 2.52], "Al42": [4.75, 3.17, 8.2], "Al43": [2.83, 1.24, 3.98], "O44": [5.56, 4.17, 3.92], "O45": [1.97, 10.01, 4.57], "O46": [4.52, 1.31, 3.33], "O47": [7.72, 4.46, 5.35], "O48": [6.88, 5.97, 2.14], "O49": [10.33, 3.52, 5.09], "O50": [4.58, 10.24, 8.76], "O51": [5.96, 8.41, 6.79], "O52": [3.22, 9.2, 2.4], "O53": [8.24, 1.85, 3.64], "O54": [3.39, 2.39, 7.51], "O55": [9.81, 0.73, 9.14], "O56": [4.82, 5.53, 5.99], "O57": [9.09, 9.28, 0.43], "O58": [5.7, 8.5, 1.32], "O59": [8.51, 8.28, 8.72], "O60": [3.24, 8.37, 10.4], "O61": [0.69, 3.5, 2.28], "O62": [7.19, 5.14, 10.3], "O63": [3.4, 7.29, 7.88], "O64": [0.7, 7.7, 10.39], "O65": [2.95, 3.34, 10.73], "O66": [8.33, 1.98, 6.3], "O67": [3.35, 9.64, 6.79], "O68": [8.52, 3.22, 8.68], "O69": [0.81, 8.07, 2.81], "O70": [9.85, 5.92, 7.98], "O71": [3.28, 3.71, 2.51], "O72": [7.43, 0.41, 7.87], "O73": [9.67, 6.57, 1.18], "O74": [8.33, 7.39, 6.39], "O75": [7.07, 5.76, 8.03], "O76": [0.75, 3.31, 8.11], "O77": [4.43, 4.73, 8.86], "O78": [4.77, 5.8, 0.14], "O79": [2.07, 4.93, 6.65], "O80": [6.86, 10.19, 10.44], "O81": [9.73, 9.74, 6.96], "O82": [2.08, 0.24, 9.22], "O83": [9.32, 6.28, 3.92], "O84": [8.41, 3.87, 1.92], "O85": [2.13, 5.55, 0.95], "O86": [8.74, 1.76, 0.73], "O87": [8.11, 8.49, 2.66], "O88": [1.13, 9.77, 0.95], "O89": [5.97, 3.09, 6.9], "O90": [7.7, 9.79, 5.05], "O91": [1.84, 5.76, 9.33], "O92": [1.09, 8.53, 7.98], "O93": [2.3, 2.68, 4.87], "O94": [6.9, 0.36, 2.12], "O95": [0.58, 2.12, 0.19], "O96": [2.08, 1.26, 2.37], "O97": [9.89, 4.59, 10.34], "O98": [0.5, 7.74, 5.73], "O99": [5.18, 9.02, 3.98], "O100": [2.96, 7.53, 5.2], "O101": [1.43, 1.04, 6.93], "O102": [5.89, 2.27, 9.2], "O103": [5.72, 7.63, 9.23], "O104": [1.58, 5.5, 3.81], "O105": [10.02, 0.15, 2.51], "O106": [4.37, 0.39, 0.47], "O107": [6.69, 6.85, 4.54], "O108": [6.06, 3.04, 1.57], "O109": [4.11, 6.49, 2.99], "Sr110": [0.56, 6.94, 4.16]}}, "gap_in_hse06_ev": 5.44, "gap_in_r2scan_ev": 4.34, "levels": [{"charges": "0/−1", "above_valence_edge_in_hse06_ev": 1.46, "below_conduction_edge_in_hse06_ev": 3.98, "above_valence_edge_in_r2scan_ev": 0.75, "notes_on_hse06": ["Here a carrier lies mainly on the film's atoms beyond the defect's first neighbours at charge 0, in a trap that the film has anyway or that the defect made."]}], "states_in_hse06": [{"charge": "0", "unpaired_electrons": 1, "carriers": "some trapped elsewhere in the film", "lowest_of_the_charges_tried_at_fermi_levels": "below 1.46 eV", "formation_energy_in_r2scan_ev": 4.34, "bonds_of_the_added_Sr": "O at 2.23, O at 2.25, O at 2.31, O at 2.36, O at 2.55, O at 2.65 Å", "atoms_with_most_spin": [{"atom": "O92", "spin": 0.47, "from_the_added_atom_angstrom": 4.2, "bonds": "Al at 1.81, Al at 1.85, Al at 1.85 Å"}, {"atom": "O98", "spin": 0.46, "from_the_added_atom_angstrom": 2.3, "bonds": "Al at 1.77, Al at 1.92, Sr at 2.31 Å"}], "unpaired_electrons_tried_in_either_method": [1], "starts": {"HSE06": 3, "r²SCAN": 9}, "largest_force_ev_per_angstrom": 0.014, "relaxed_positions_of_atoms_that_moved_over_0.15_angstrom": {"Al1": [9.71, 7.91, 7.55], "Al3": [8.01, 6.1, 5.3], "Al6": [1.57, 2.57, 6.55], "Al18": [0.53, 10.33, 8.43], "Al20": [1.18, 3.58, 3.97], "Al24": [2.17, 9.16, 5.93], "Al40": [3.29, 6.35, 6.46], "Al41": [2.89, 5.25, 2.48], "Al43": [2.94, 1.25, 3.83], "O45": [2.06, 10.07, 4.45], "O47": [7.64, 4.4, 5.47], "O49": [10.43, 3.3, 5.16], "O52": [3.28, 9.23, 2.26], "O54": [3.23, 2.41, 7.49], "O59": [8.35, 8.22, 8.83], "O63": [3.34, 7.46, 7.9], "O64": [0.81, 7.61, 10.58], "O65": [2.98, 3.26, 10.56], "O67": [3.52, 9.8, 6.79], "O71": [3.43, 3.58, 2.31], "O79": [1.83, 5.39, 6.58], "O81": [9.53, 9.77, 7.3], "O83": [9.03, 6.04, 3.94], "O85": [2.13, 5.36, 0.94], "O92": [0.85, 8.51, 8.46], "O93": [2.34, 2.52, 4.86], "O98": [0.76, 8.23, 6.44], "O100": [2.99, 7.67, 5.16], "O101": [1.39, 0.82, 6.9], "O104": [1.92, 5.13, 3.86], "O107": [6.55, 6.85, 4.62], "Sr110": [0.65, 6.78, 4.66]}}, {"charge": "−1", "unpaired_electrons": 0, "lowest_of_the_charges_tried_at_fermi_levels": "above 1.46 eV", "formation_energy_in_r2scan_ev": 5.09, "correction_included_in_hse06_ev": 0.06, "bonds_of_the_added_Sr": "O at 2.24, O at 2.25, O at 2.25, O at 2.37, O at 2.56, O at 2.66 Å", "unpaired_electrons_tried_in_either_method": [0], "starts": {"HSE06": 1, "r²SCAN": 7}, "largest_force_ev_per_angstrom": 0.024, "relaxed_positions_of_atoms_that_moved_over_0.15_angstrom": {"Al1": [9.81, 8.04, 7.42], "Al3": [8.01, 6.13, 5.32], "Al6": [1.58, 2.57, 6.58], "Al16": [2.17, 2.68, 1.18], "Al17": [3.6, 8.14, 3.59], "Al18": [0.57, 10.32, 8.49], "Al20": [1.22, 3.54, 3.98], "Al24": [2.04, 9.11, 5.92], "Al32": [4.98, 2.93, 2.79], "Al37": [0.57, 5.75, 0.26], "Al40": [3.27, 6.34, 6.46], "Al41": [2.93, 5.22, 2.48], "Al43": [2.99, 1.22, 3.83], "O45": [2.15, 10.03, 4.41], "O46": [4.68, 1.28, 3.3], "O47": [7.64, 4.42, 5.48], "O49": [10.44, 3.31, 5.16], "O52": [3.32, 9.22, 2.21], "O54": [3.24, 2.4, 7.48], "O55": [9.79, 0.83, 9.31], "O59": [8.37, 8.23, 8.82], "O63": [3.31, 7.42, 7.91], "O64": [0.88, 7.56, 10.68], "O65": [3.01, 3.26, 10.54], "O69": [0.92, 8.16, 2.77], "O71": [3.47, 3.56, 2.29], "O72": [7.26, 0.48, 7.87], "O79": [1.83, 5.36, 6.59], "O81": [9.49, 9.87, 7.38], "O82": [2.13, 0.36, 9.3], "O83": [8.99, 6.02, 3.94], "O85": [2.13, 5.28, 0.96], "O92": [0.83, 8.57, 8.51], "O93": [2.35, 2.47, 4.88], "O96": [2.2, 1.25, 2.26], "O98": [0.52, 8.33, 6.12], "O101": [1.36, 0.84, 6.94], "O104": [2.03, 5.05, 3.89], "O107": [6.54, 6.86, 4.62], "Sr110": [0.66, 6.68, 4.6]}}]}